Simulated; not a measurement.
{"formula": "Cd3ZnO4", "space_group": "Pmn2_1", "property": "spin–orbit splittings at the band edges", "method": {"name": "r²SCAN with spin–orbit coupling", "program": "dft", "known_error": "In our tests on 11 semiconductors with no atom heavier than tellurium, r²SCAN's split-off energies were typically 5% under the measured ones (in Carrier and Wei, arXiv:cond-mat/0403409), while its gaps are usually too narrow, and its spin splittings have had only one test against measurement (Sakano et al., arXiv:1205.3005)."}, "notes": ["The bands, and so the gap, were made self-consistent with spin–orbit coupling, with no atom moved.", "The remaining notes are on the crystal's structure and ground state.", "The gap of an oxide of Zn, Cd, In or tetravalent Sn in r²SCAN is often half the real one."], "caution": "Some of these results are doubtful; see the notes after them.", "values": {"r²SCAN_gap_without_the_coupling_eV": 0.27, "r²SCAN_gap_with_the_coupling_eV": 0.25, "valence_top_at": "Γ", "conduction_bottom_at": "Γ", "valence_spin_splitting_meV": 1, "valence_spin_splitting_coefficient_α_eV_Å": 0.14, "conduction_spin_splitting_meV": 0, "conduction_spin_splitting_coefficient_α_eV_Å": 0.06}, "measured": ["Measured on ZnCd3O4 (alloy, Fm-3m): optical gap 2.8 eV."], "structure": {"cell": {"a": 7.053, "b": 6.117, "c": 5.569}, "sites": [["Cd", "2a", 0, 0.1582, 0], ["Cd", "4b", 0.2476, 0.3307, 0.498], ["Zn", "2a", 0, 0.8292, 0.4964], ["O", "2a", 0, 0.136, 0.6027], ["O", "2a", 0, 0.8259, 0.1432], ["O", "4b", 0.233, 0.6772, 0.6003]], "relaxed_in": "r²SCAN", "starting_structure": "a calculated one from the Alexandria database"}, "ground_state": {"method": "r²SCAN", "program": "dft", "energy_above_hull_meV_per_atom": 62, "magnetic_order": "none"}, "notes_on_the_results": {"notes": ["r²SCAN's gap with the coupling, 0.25 eV, is well under HSE06's with spin–orbit coupling, 1.29, which can make the spin splittings many times too large.", "Without the coupling, the valence edge at Γ has three levels within 126 meV. With it, the second pair of levels there lies 43 meV lower than the first, and the third 147 meV lower. The closest fit to one threefold level has a split-off energy of 55 meV, with the reverse of the coupling's sign in p orbitals. That doesn't count as a value, since unrelated levels can fit an energy so far under their spread by chance.", "Without the coupling, the conduction edge isn't a threefold level that lies clear of the other bands, so it gets no split-off energy.", "Spins at the valence edge: the band's two branches lie within 1 meV of each other. Near Γ they part by 2αk, with a linear coefficient α of 0.14 eV Å along [1 0 0], 0.09 along [0 1 0], and next to nothing at right angles to both. The spins turn the opposite way to k as k goes round the point, in Dresselhaus's pattern. Their component along any one axis makes up at most 66% of their squared length, with each direction of k weighted by its splitting squared.", "Spins at the conduction edge: the band's two branches lie within 1 meV of each other. Near Γ they part by 2αk, with a linear coefficient α of 0.06 eV Å across [0 0 1] and next to nothing along it. The spins circle round the point at right angles to k, in Rashba's pattern. Their component along any one axis makes up at most 62% of their squared length, with each direction of k weighted by its splitting squared."]}, "run_times": {"this_property": ["r²SCAN+SOC single point with band energies (16 atoms, 72 k-points, with a search for the band edges): 3.6 min on 16 vCPUs (AMD EPYC)."]}}